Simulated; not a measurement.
{"formula": "Cs3RbK2H6", "space_group": "C2/m", "property": "electric field gradients and quadrupole couplings", "method": {"name": "r²SCAN+rVV10", "program": "dft", "known_error": "In our tests on 74 crystals, 83 quadrupole couplings of various elements lay typically 10% from the measured ones, and within 25% four times in five, though small ones can be far off."}, "notes": ["The gradients are for atoms at rest. Vzz is the tensor's principal value of largest size. A coupling is the size of eQVzz/h, for the isotope's tabulated quadrupole moment Q (Stone, IAEA, INDC(NDS)-0833, 2021). A site's number counts its element's sites in the structure's order.", "Our tests had no ²H.", "The remaining notes are on the crystal's structure and ground state.", "The gap in r²SCAN+rVV10 is typically 20 to 30% too narrow, by our tests."], "values": {"sites": {"Cs1": {"Vzz_1e21_V_per_m2": -7.8, "asymmetry": 0.44, "isotope": "133Cs", "quadrupole_coupling_size_MHz": 0.647, "highest_NQR_line_MHz": 0.136}, "Cs2": {"Vzz_1e21_V_per_m2": -6.98, "asymmetry": 0.25, "isotope": "133Cs", "quadrupole_coupling_size_MHz": 0.579, "highest_NQR_line_MHz": 0.123}, "Rb": {"Vzz_1e21_V_per_m2": 2.85, "asymmetry": 0.43, "isotope": "87Rb", "quadrupole_coupling_size_MHz": 9.21, "highest_NQR_line_MHz": 4.75}, "K": {"Vzz_1e21_V_per_m2": 0.92, "asymmetry": 0.1, "Vzz_axis": "at 63° to the line to its nearest atom, an H", "isotope": "39K", "quadrupole_coupling_size_MHz": 1.34, "highest_NQR_line_MHz": 0.669}, "H1": {"Vzz_1e21_V_per_m2": 0.012, "asymmetry": 0.39, "isotope": "2H", "quadrupole_coupling_size_MHz": 0.0008, "highest_NQR_line_MHz": 0.0007}, "H2": {"Vzz_1e21_V_per_m2": 0.0}, "H3": {"Vzz_1e21_V_per_m2": -0.011, "asymmetry": 0.44, "isotope": "2H", "quadrupole_coupling_size_MHz": 0.0007, "highest_NQR_line_MHz": 0.0006}}}, "structure": {"cell": {"a": 18.596, "b": 4.215, "c": 8.563, "beta": 104.41}, "sites": [["Cs", "2a", 0, 0, 0], ["Cs", "4i", 0.334, 0, 0.6684], ["Rb", "2c", 0, 0, 0.5], ["K", "4i", 0.332, 0, 0.164], ["H", "4i", 0.1645, 0, 0.6015], ["H", "4i", 0.1732, 0, 0.068], ["H", "4i", 0.4922, 0, 0.2561]], "relaxed_in": "r²SCAN+rVV10", "starting_structure": "a calculated one from the Alexandria database"}, "ground_state": {"method": "r²SCAN+rVV10", "program": "dft", "energy_above_hull_meV_per_atom": 16, "magnetic_order": "none"}, "notes_on_the_results": {"notes": ["At H2, Vzz is under 0.005 in size, and is counted as zero."]}, "run_times": {"this_property": ["r²SCAN+rVV10 single point with electric field gradients (12 atoms, 135 k-points): 8 s on 16 vCPUs (Intel Xeon)."]}}